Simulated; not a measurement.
{"conductor": "Ir (fcc)", "boundary": "Σ7 (321)[-111] symmetric tilt boundary", "disorientation_deg": 38.2, "guest": "Al", "series": ["The resistance that guests add to the Σ7 (321)[-111] symmetric tilt boundary of Ir (fcc)", "The resistance that Al adds to conductors' grain boundaries"], "method": "Landauer transmission at zero bias between two semi-infinite perfect crystals, from plane-wave PAW DFT in our DFT code, in r²SCAN, PBEsol, LAK (the meta-GGA of Lebeda, Aschebrock and Kümmel) and PBEsol+SOC (with spin–orbit coupling), all on one structure. The junction's potential comes from a slab of 94 atoms, with about 15 Å or more of each crystal, k-points that span 38 Å or more, a Gaussian smearing of 0.1 eV and no search for lower electronic states. Each crystal's potential comes from a bulk run of its own. The plane waves fade out smoothly around 570 eV in r²SCAN, 330 eV in PBEsol, 570 eV in LAK and 330 eV in PBEsol+SOC. The conductance per area, G, is averaged over the electrons' energies at 300 K, with the atoms at rest, and is summed over 552 inequivalent k-points in r²SCAN, which the program refined. With G₁ and G₂ the perfect crystals' ballistic conductances, the specific resistance is 1/G − (1/G₁ + 1/G₂)/2, a formula that takes the arriving electrons' directions to be randomised. 1 fΩ m² is 10⁻¹⁵ Ω m². Those sizes and methods are of the cell with 3.62 guests per nm². The clean boundary has the same cutoffs, in its own repeat.", "structure_found_by": "The clean boundary is flat, ordered and at 0 K. 1,725 trials on interatomic potentials, ranked by the learned potential PET-MAD, proposed its forms. r²SCAN relaxed the best in a periodic bicrystal, whose boundaries are about 13 Å apart, and this is the lowest that ended soundly, or the simplest that ties with it. It was then set between two perfect crystals at r²SCAN's lattice, which were held at the offset of that bicrystal's grains, and r²SCAN relaxed the 19 Å between them again, in a slab with about 7 Å or more of each. At 1.21 guests per nm², a learned potential proposed the guest's sites, r²SCAN relaxed 7 of them, and the lowest sound one was taken. Each denser cell starts from that site in a smaller repeat, with no new search, so it needn't be the lowest form at its coverage, and whether it would form wasn't calculated. Every cell was relaxed as a bicrystal with guests at one of its two boundaries, whose grains could part and slide, and then between perfect crystals as the clean one was. The guests are an ordered array, and not a random one. The dilute guest had no moment over 0.1 μB, so no cell has spin.", "tests": "On 15 ordered grain boundaries in 11 conductors, 25 Å of each crystal in the slab changed the resistance by at most 0.5%. Relaxing a region about 10 Å thicker around each of those boundaries changed its resistance by at most 2%. As a second code, SIESTA with TBtrans repeated 200 of our smaller ordered boundaries in PBEsol, on the same structures and by the same formula. Of those, 95 had a guest, and 183 were drawn at random. It gave no result on 2 more. Our DFT code's whole resistance differed from SIESTA's by a median 1.3%, and by at most 20%. In seven null tests, in which the guest was the host's own atom in a shaken supercell, the resistance came within 1.5% of the clean boundary's, and our margin for a real change is twice that. Without the refined run, what the guests add in the main method moved by a median 0.2% of the clean boundary's resistance, and by at most 3%, in 51 cells of 19 cases. A null test at copper's coherent twin was then 3.6% off, so without that run the margin is 7% at a boundary that reflects under a tenth.", "lab_check": "We found no usable measurement of what a known amount of an impurity adds to a boundary's resistance. On elemental metals' clean boundaries this method missed its lab check, as in earlier studies, since real polycrystals resisted up to several times as much.", "the_dilute_site": {"about": "In r²SCAN, PBEsol and RPBE, on r²SCAN's structures, scaled to each method's lattice, at a fixed length and at 0 K. A negative energy favours the boundary over the guest's lowest site in the bulk. In 20 tests, twice the area moved such an energy by about 0.04 eV on average (3 to 6% of the mean size), and by 0.2 eV at most. The lab check above isn't of these energies.", "sort": "in place of Ir", "distance_from_the_boundary's_plane_A": 0.81, "segregation_energy_eV": {"r²SCAN": -0.08, "PBEsol": -0.18, "RPBE": -0.13}}, "by_coverage": [{"guests_per_nm2": 1.21, "guests'_spacing_along_their_rows_and_between_those_A": [8.6, 9.6], "doubts": ["Some of these results are doubtful; see the notes after them."], "results": {"r²SCAN": {"specific_resistance_fOhm_m2": 0.778, "conductance_per_fOhm_m2": 0.7832, "perfect_crystal's_ballistic_conductance_per_fOhm_m2": 2.0, "percent_of_channels_reflected": 60.9, "program's_estimate_of_the_k_sum's_error_in_the_conductance_percent": 1.0}, "PBEsol": {"specific_resistance_fOhm_m2": 0.745, "conductance_per_fOhm_m2": 0.8067, "perfect_crystal's_ballistic_conductance_per_fOhm_m2": 2.02, "percent_of_channels_reflected": 60.1, "program's_estimate_of_the_k_sum's_error_in_the_conductance_percent": 0.9}, "LAK": {"specific_resistance_fOhm_m2": 0.835, "conductance_per_fOhm_m2": 0.7448, "perfect_crystal's_ballistic_conductance_per_fOhm_m2": 1.97, "percent_of_channels_reflected": 62.2, "program's_estimate_of_the_k_sum's_error_in_the_conductance_percent": 0.9}, "PBEsol+SOC": {"specific_resistance_fOhm_m2": 0.772, "conductance_per_fOhm_m2": 0.7721, "perfect_crystal's_ballistic_conductance_per_fOhm_m2": 1.91, "percent_of_channels_reflected": 59.6, "program's_estimate_of_the_k_sum's_error_in_the_conductance_percent": 0.9}}, "clean_boundary's_specific_resistance_fOhm_m2": {"r²SCAN": 0.755, "PBEsol": 0.724, "LAK": 0.816, "PBEsol+SOC": 0.743}, "added_resistance_fOhm_m2": {"r²SCAN": 0.023, "PBEsol": 0.021, "LAK": 0.019, "PBEsol+SOC": 0.029}, "added_as_percent_of_the_clean": {"r²SCAN": 3, "PBEsol": 3, "LAK": 2, "PBEsol+SOC": 4}, "agreement": "The change is within our margin of 3% in some of the methods.", "in_r²SCAN": {"guest's_neighbours_within_1.25_times_its_shortest_bonds_A": {"Ir": [2.49, 2.51, 2.56, 2.64, 2.66, 2.79, 2.82, 2.91, 3.04, 3.09]}, "widening_over_the_clean_boundary_A": 0.0, "grains'_slide_from_the_start_A": 0.05, "largest_change_in_a_distance_under_3.5_A_from_the_start_A": 0.04, "guest's_Bader_charge_e": 2.22}, "notes_on_the_results": {"doubts": ["In r²SCAN and PBEsol and LAK and PBEsol+SOC this cell or the clean one lacks the second, refined self-consistent run, so their difference is less sure.", "In the transmission's longer slab r²SCAN leaves a force of 0.10 eV/Å on a relaxed atom."]}}, {"guests_per_nm2": 3.62, "guests'_spacing_along_their_rows_and_between_those_A": [4.7, 5.9], "doubts": ["Some of these results are doubtful; see the notes after them."], "results": {"r²SCAN": {"specific_resistance_fOhm_m2": 0.85, "conductance_per_fOhm_m2": 0.7412, "perfect_crystal's_ballistic_conductance_per_fOhm_m2": 2.0, "percent_of_channels_reflected": 63.0, "program's_estimate_of_the_k_sum's_error_in_the_conductance_percent": 0.9}, "PBEsol": {"specific_resistance_fOhm_m2": 0.823, "conductance_per_fOhm_m2": 0.7579, "perfect_crystal's_ballistic_conductance_per_fOhm_m2": 2.02, "percent_of_channels_reflected": 62.4, "program's_estimate_of_the_k_sum's_error_in_the_conductance_percent": 0.9}, "LAK": {"specific_resistance_fOhm_m2": 0.901, "conductance_per_fOhm_m2": 0.7101, "perfect_crystal's_ballistic_conductance_per_fOhm_m2": 1.97, "percent_of_channels_reflected": 64.0, "program's_estimate_of_the_k_sum's_error_in_the_conductance_percent": 0.9}, "PBEsol+SOC": {"specific_resistance_fOhm_m2": 0.853, "conductance_per_fOhm_m2": 0.7266, "perfect_crystal's_ballistic_conductance_per_fOhm_m2": 1.91, "percent_of_channels_reflected": 62.0, "program's_estimate_of_the_k_sum's_error_in_the_conductance_percent": 0.9}}, "clean_boundary's_specific_resistance_fOhm_m2": {"r²SCAN": 0.755, "PBEsol": 0.724, "LAK": 0.816, "PBEsol+SOC": 0.743}, "added_resistance_fOhm_m2": {"r²SCAN": 0.095, "PBEsol": 0.1, "LAK": 0.085, "PBEsol+SOC": 0.11}, "added_as_percent_of_the_clean": {"r²SCAN": 13, "PBEsol": 14, "LAK": 10, "PBEsol+SOC": 15}, "agreement": "All 4 methods with a value have it raise the resistance, by 10% to 15%.", "in_r²SCAN": {"guest's_neighbours_within_1.25_times_its_shortest_bonds_A": {"Ir": [2.46, 2.46, 2.5, 2.62, 2.62, 2.78, 2.84, 3.01, 3.05]}, "widening_over_the_clean_boundary_A": 0.0, "grains'_slide_from_the_start_A": 0.36, "largest_change_in_a_distance_under_3.5_A_from_the_start_A": 0.24, "guest's_Bader_charge_e": 2.23}, "notes_on_the_results": {"doubts": ["From its start at the searched site the grains slid by 0.4 Å, and neighbours' distances changed by up to 0.2 Å. So the boundary has changed its form, and the added resistance includes that.", "In r²SCAN and PBEsol and LAK and PBEsol+SOC this cell or the clean one lacks the second, refined self-consistent run, so their difference is less sure."]}}], "the_boundary": {"about": "In r²SCAN, for the clean boundary in the periodic bicrystal. A bond joins atoms within 3.28 Å. An atom is disturbed if its neighbours lie, as a root mean square, over a tenth of the shortest bond from their places in either grain.", "lattice_constants_A": [3.845, 3.845, 3.845], "energy_J_m2": 1.521, "excess_volume_A3_per_A2": 0.28, "repeat's_area_A2": 27.7, "the_boundary's_plane_is": "a glide plane", "disturbed_atoms_per_nm2": 36.2, "net_bonds_missing_per_nm2": 28.9, "shortest_distances_A": {"bicrystal": {"Ir–Ir": 2.52}, "bulk": {"Ir–Ir": 2.72}}}, "structure_at_3.62_guests_per_nm2": {"guest's_place_among_the_atoms_between_counted_from_0": 16, "repeat_in_the_plane_A": [[4.4398, 4.1531, 0.0], [-2.2199, 4.1531, 0.0]], "lower_crystal": {"fills_the_heights_below_A": 3.223, "vectors_A": [[-2.2199, 4.1531, 0.0], [-4.4398, -4.1531, 0.0], [0.0, -2.6698, 0.5138]], "atoms_A": [["Ir", -0.552, 5.5, 6.049]]}, "atoms_between_A": [["Ir", 1.669, 2.244, 3.477], ["Ir", -0.563, 3.719, 4.004], ["Ir", -0.557, 1.055, 4.503], ["Ir", 1.661, 6.688, 5.02], ["Ir", 1.665, 4.023, 5.546], ["Ir", -0.558, 5.501, 6.042], ["Ir", -0.55, 2.837, 6.57], ["Ir", 3.886, 4.324, 7.072], ["Ir", 1.662, 5.791, 7.567], ["Ir", 1.676, 3.123, 8.105], ["Ir", -0.581, 4.605, 8.635], ["Ir", -0.532, 1.955, 9.151], ["Ir", 1.686, 7.586, 9.663], ["Ir", 1.646, 4.9, 10.086], ["Ir", 1.72, 2.238, 10.653], ["Ir", -0.533, 3.773, 11.242], ["Al", 3.56, 4.795, 11.88], ["Ir", 1.783, 6.54, 12.076], ["Ir", 0.614, 2.209, 13.054], ["Ir", 0.522, 4.781, 13.553], ["Ir", 2.783, 3.355, 14.121], ["Ir", 2.794, 6.014, 14.52], ["Ir", -1.662, 4.556, 15.051], ["Ir", 0.537, 3.059, 15.578], ["Ir", 0.549, 5.72, 16.121], ["Ir", 2.777, 4.247, 16.611], ["Ir", 2.769, 6.913, 17.121], ["Ir", 0.543, 1.281, 17.641], ["Ir", 0.548, 3.952, 18.155], ["Ir", 0.55, 6.622, 18.665], ["Ir", 2.765, 5.138, 19.19], ["Ir", -1.674, 3.65, 19.69], ["Ir", 0.546, 2.166, 20.2], ["Ir", 0.548, 4.84, 20.724], ["Ir", 2.763, 3.358, 21.233], ["Ir", 2.769, 6.032, 21.756]], "upper_crystal": {"fills_the_heights_above_A": 22.006, "vectors_A": [[2.2199, -4.1531, 0.0], [4.4398, 4.1531, 0.0], [0.0, 2.6698, 0.5138]], "atoms_A": [["Ir", 2.769, 2.464, 18.667]]}}, "run_times": ["r²SCAN relaxation between two leads, in our DFT code (64 atoms): 19 s on one H200.", "r²SCAN relaxation of a bicrystal and its third vector, in our DFT code, 2 runs (144 atoms): 160 to 275 s each on 32 vCPUs (AMD EPYC, AMD EPYC 9755).", "r²SCAN relaxation between two leads, in our DFT code, 2 runs (64 to 192 atoms): 150 to 558 s each on 32 vCPUs (AMD EPYC, Intel Xeon).", "r²SCAN transmission in our DFT code, in which at least one calculation stopped for want of memory: 711 s on 32 vCPUs (AMD EPYC).", "r²SCAN transmission in our DFT code (282 atoms): 506 s on one H100.", "PBEsol transmission in our DFT code, 3 runs (94 to 282 atoms): 808 to 6,050 s each on 32 vCPUs (AMD EPYC, AMD EPYC 9755).", "LAK transmission in our DFT code, in which at least one calculation stopped for want of memory: 910 s on 32 vCPUs (AMD EPYC).", "LAK transmission in our DFT code (282 atoms): 525 s on one H100.", "PBEsol+SOC transmission in our DFT code, 3 runs (94 to 282 atoms): 226 to 3,301 s each on one H100.", "r²SCAN transmission in our DFT code, 2 runs (94 atoms): 1,264 to 1,528 s each on 32 vCPUs (AMD EPYC, AMD EPYC 9755).", "LAK transmission in our DFT code, 2 runs (94 atoms): 661 to 975 s each on 32 vCPUs (AMD EPYC).", "r²SCAN relaxation of a bicrystal and its third vector, in our DFT code, 2 runs (48 atoms): 71 to 87 s each on 16 vCPUs (AMD EPYC, Intel Xeon 6975P-C)."]}